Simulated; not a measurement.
{"formula": "Sc4NiRh", "space_group": "C2/c", "property": "relaxed structure and formation energy", "method": {"name": "r²SCAN", "program": "dft", "known_error": "On alloys and other crystals with few anions or none in our tests, it missed measured formation enthalpies by 0.05 eV per atom and volumes by 1.5% on average. Its competing phases and elements may have used any of our builds. Put on one zero, their energies agreed within 0.13 meV per atom in nine of ten, but about one magnetic run in fifty ended in another state."}, "notes": ["A learned potential took the relaxation's first steps, and DFT finished it. No distortion of lower symmetry was looked for, except any that an order of spins or orbitals brings, so the crystal may be unstable against one.", "The hull is built from a list of measured and predicted phases of these elements, in the same method. Most of those were relaxed by a learned potential and then loosely by DFT, which in a few left the potential's cell as it was.", "In our tests the cohesive energies of 22 transition metals missed by 0.4 eV per atom on average, and a compound carries its elements' errors in proportion.", "The states at the Fermi level are averaged over about 0.1 eV.", "A label such as Sc1 counts that element's sites, in the structure's order.", "The formation energy is relative to hcp Sc (ferromagnetic in r²SCAN, unlike the real metal; the moments lower that metal by about 40 meV per Sc atom), ferromagnetic fcc Ni and fcc Rh.", "Our list of phases has no other structure of this formula, so none was compared."], "structure": {"cell": {"a": 8.235, "b": 12.088, "c": 5.656, "beta": 122.14}, "sites": [["Sc", "8f", 0.1282, 0.1766, 0.0988], ["Sc", "8f", 0.1983, 0.4368, 0.2723], ["Ni", "4e", 0, 1.0008, 0.25], ["Rh", "4e", 0, 0.6418, 0.25]], "relaxed_in": "r²SCAN", "before_relaxation": {"source": "a calculated one from the Alexandria database", "space_group": "C2/c", "cell": {"a": 8.275, "b": 12.127, "c": 5.683, "beta": 122.03}, "sites": [["Sc", "8f", 0.1276, 0.1778, 0.0986], ["Sc", "8f", 0.1986, 0.4371, 0.2742], ["Ni", "4e", 0, 0.9997, 0.25], ["Rh", "4e", 0, 0.6405, 0.25]]}}, "values": {"formation_energy_eV_per_atom": -0.475, "energy_above_hull_meV_per_atom": 61, "cohesive_energy_eV_per_atom": 4.84, "band_gap_eV": 0.0, "states_at_fermi_level_per_eV_per_atom": 0.94, "unenhanced_sommerfeld_coefficient_mJ_per_K2_per_mol_of_atoms": 2.22, "density_g_per_cm3": 4.76, "volume_Å3_per_atom": 19.86, "magnetic_order": "none", "dimensions_of_bonding": 3, "is_polar": false, "nearest_neighbours_Å": {"Sc–Ni": 2.63, "Sc–Rh": 2.68}, "neighbours": {"Sc1": "2 Ni at 2.71 and 2.72 Å, 2 Rh at 2.74 and 2.76 Å and 8 Sc at 3.14 to 3.39 Å", "Sc2": "2 Ni at 2.63 and 2.67 Å, 2 Rh at 2.68 and 2.93 Å and 9 Sc at 3.14 to 3.43 Å", "Ni": "8 Sc at 2.63 to 2.72 Å and 2 Ni at 2.83 Å", "Rh": "8 Sc at 2.68 to 2.93 Å"}, "shortest_distances_of_other_pairs_Å": {"Ni–Rh": 3.94}, "lowest_mixture_of_other_formulas": [{"formula": "Sc2Ni", "space_group": "Pnma", "share_of_atoms": 0.5, "formation_energy_eV_per_atom": -0.337, "structure_is_by_analogy": true}, {"formula": "Sc11Rh4", "space_group": "Fm-3m", "share_of_atoms": 0.357, "formation_energy_eV_per_atom": -0.601, "structure_is_by_analogy": true}, {"formula": "ScRh", "space_group": "Pm-3m", "share_of_atoms": 0.143, "formation_energy_eV_per_atom": -1.075, "structure_is_from": "the Materials Project"}], "energy_above_that_mixture_meV_per_atom": 61}, "notes_on_the_results": {"notes": ["No lower state came from starting with parallel or opposed spins. The first, coarse run had moments, which died in the relaxation."]}, "run_times": {"relaxation_and_ground_state": ["The learned potential PET-OMat, first guess at the structure, which DFT may not use (12 atoms): 32 s on 4 vCPUs (Intel Xeon).", "r²SCAN single point, 2 runs (12 atoms): 17 s (147 k-points, light settings) and 41 s (40 k-points, spin-polarised) on 4 vCPUs (AMD EPYC).", "r²SCAN single point, 19 runs (12 atoms): from 10 s to 52 s (both of those: 147 k-points, spin-polarised, light settings) on 16 vCPUs, summing to 6.9 min.", "r²SCAN relaxation, 2 runs (12 atoms, 175 k-points, spin-polarised, 7 steps): 54 to 57 s each on 16 vCPUs (AMD EPYC).", "r²SCAN single point with band energies (12 atoms, 192 k-points, bands at 277 k-points): 18 s on 16 vCPUs (AMD EPYC).", "Together these used 2.5 vCPU-hours."]}}